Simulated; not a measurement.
{"formula": "BaCu2GeS4", "space_group": "P3_121", "property": "point defect", "of": {"defect": "Cu on Ba's site"}, "method": {"name": "DD-RSH-CAM supercell at one k-point, with the atoms held where r²SCAN left them after a search in PBEsol, and corrected for its size", "program": "VASP 6.6.1, with our DFT code for the band gap and the permittivities, and pydefect 0.10.1 for the correction"}, "notes": ["Charges from +1 to −3 were calculated, in a supercell of 72 atoms whose images lie 10.8 Å apart. There, at one mean-value k-point, away from Γ, VASP relaxed 19 defect structures with PBEsol, and then, with r²SCAN, the best at each charge that the defect held. A relaxation stops, often at its first step in the second functional, once it is predicted to gain under 4 meV more in the first or 8 meV in the second, and that gain is counted. One that runs out of steps may have up to 50 meV left. The size correction (after Kumagai and Oba) uses a static permittivity of 10.3 to 10.4 by axis.", "VASP then ran DD-RSH-CAM on six of the defect's structures and on the perfect cell, with the atoms held. Those are the states that were stable in r²SCAN or might become so, with any other spin that lay lowest in PBEsol but that neither of the two could hold, and the hybrid hasn't tested any other charge. The valence-band top is the perfect cell's highest level, moved by r²SCAN's step from its k-point to the true top, and the gap of 3.1 eV is DD-RSH-CAM's by our DFT code. DD-RSH-CAM's share of exact exchange falls from 100% at short range to 14% at long range, which is the inverse of the crystal's electronic permittivity, and is half way between at 0.4 Å. In our tests DD-RSH-CAM gives Cu₂O its measured gap, but makes those of CuCl, CuBr and CuI 0.5 to 0.8 eV too wide.", "Where Cu has a partly filled d or f shell, its levels are less sure, since its structures and spins come from semilocal functionals, and a hybrid too can misplace such a shell.", "Only the nearest neighbours are listed, so longer bonds may be left out.", "The remaining notes are on the crystal's structure and ground state.", "A measured crystal that otherwise matches it is reported with a distortion to a lower symmetry, which the calculated one lacks.", "r²SCAN puts Cu's and Ag's filled d levels too high, so such a compound's gap is typically 0.6 to 1.1 eV too narrow, and can close."], "caution": "Some of these results are doubtful; see the notes after them.", "structure": {"cell": {"a": 6.229, "c": 15.446}, "sites": [["Ba", "3a", 0.4318, 0, "1/3"], ["Cu", "6c", 0.0684, 0.4218, 0.4221], ["Ge", "3b", 0.2886, 0, "5/6"], ["S", "6c", 0.0461, 0.5306, 0.0528], ["S", "6c", 0.0944, 0.7632, 0.498]], "relaxed_in": "r²SCAN", "starting_structure": "a measured one from the Crystallography Open Database"}, "values": {"host_band_gap_eV": 3.06, "stable_charges": [0, -1], "transition_levels": [{"charges": "0/-1", "above_valence_band_eV": 0.91, "below_conduction_band_eV": 2.16}]}, "ground_state": {"method": "r²SCAN", "program": "our DFT code", "energy_above_hull_meV_per_atom": 0, "magnetic_order": "none"}, "notes_on_the_results": {"notes": ["As the Fermi level rises through the gap, the defect's charge goes from 0 to −1. (0/−1) lies 0.91 eV above the valence-band top and 2.16 eV below the conduction-band bottom. No positive state was found to be stable in the gap.", "Counting from the valence-band top, the study from r²SCAN's energies, in HSE06's gap of 2.4 eV, has (0/−1) shallow, about 0.098 eV from the valence-band top by a hydrogen-like model; (−1/−3) at 2.12 eV. That puts (−1/−3) 0.26 eV below HSE06's conduction-band bottom. Not all of that study's levels are settled.", "At a charge of −1, it has 3 S at 2.28 to 2.41 Å and 3 Cu at 2.58 to 3.35 Å, where Ba had 8 S at 3.16 to 3.25 Å and 6 Cu at 3.44 to 3.81 Å (of which 3 Cu are now 4.04 to 4.21 Å away and 5 S are now 3.45 to 4.38 Å away), and lies 1.5 Å off the site. At a charge of 0, with one unpaired electron and 84% of the atoms' spin on one Cu, it has 4 S at 2.28 to 3.41 Å and 3 Cu at 2.63 to 3.39 Å, where Ba had 8 S at 3.16 to 3.25 Å and 6 Cu at 3.44 to 3.81 Å (of which 3 Cu are now 4.07 to 4.19 Å away and 4 S are now 3.64 to 4.34 Å away), and lies 1.5 Å off the site.", "At a charge of −3, DD-RSH-CAM leaves a force of 1.0 eV/Å, net of any in the perfect cell, on an atom of a localised state that misses being stable by 0.02 eV, so that state might gain up to some tenths of an eV by relaxing.", "The remaining notes are on the crystal's structure and ground state.", "The crystal's relaxation began in space group P3_1 with 24 atoms in the primitive cell, and ended within 0.03 Å of the higher symmetry of space group P3_121."], "on_the_method": {"known_error": "This sort of defect wasn't checked systematically, but donors' levels deeper than 0.1 eV were 0.4 eV from measured ones on average, and anion vacancies' 0.2 eV."}}, "run_times": {"this_property": ["Our DFT code, r²SCAN DFPT permittivity and Born charges with their ground state (24 atoms, 50 k-points, further k-points of its own for the field's response): 6 s on one H100 GPU.", "Our DFT code, RPA@r²SCAN dielectric matrix at one q-point with its ground state (24 atoms, 4 k-points, 2,165 empty bands, 100 eV screening cutoff): 1.7 min on 16 vCPUs (Intel Xeon).", "Our DFT code, DD-RSH-CAM single point (24 atoms, 36 k-points): 2.8 min on 16 vCPUs (AMD EPYC).", "Our DFT code, DD-RSH-CAM's screened stand-in single point with band energies (24 atoms, 36 k-points, bands at 1 k-point): 5.3 min on 16 vCPUs (AMD EPYC).", "Our DFT code, r²SCAN single point (24 atoms, 36 k-points): 27 s on 4 vCPUs (Intel Xeon Platinum 8259CL).", "Our DFT code, HSE06 single point with band energies (24 atoms, 36 k-points, bands at 1 k-point): 4.3 min on 16 vCPUs (AMD EPYC).", "Our DFT code, r²SCAN single point with band energies (24 atoms, 50 k-points, bands at 4 k-points): 38 s on 4 vCPUs (Intel Xeon Platinum 8488C).", "Our DFT code, r²SCAN DFPT Γ-point phonons, permittivity and Born charges with their ground state (24 atoms, 50 k-points, further k-points of its own for the field's response): 4.0 min on 16 vCPUs (AMD EPYC).", "pydefect, finite-size charge corrections, 31 runs: 2 to 6 s each on 4 vCPUs, summing to 74 s.", "Its runs, timed or not, include those on the perfect crystal, and the semilocal search for the defect's structures."]}}